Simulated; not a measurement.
{"formula": "ZnGaAlTe3Se", "space_group": "P1", "property": "electric field gradients and quadrupole couplings", "method": {"name": "r²SCAN+rVV10", "program": "dft", "known_error": "In our tests on 74 crystals, 83 quadrupole couplings of various elements lay typically 10% from the measured ones, and within 25% four times in five, though small ones can be far off."}, "notes": ["The gradients are for atoms at rest. Vzz is the tensor's principal value of largest size. A coupling is the size of eQVzz/h, for the isotope's tabulated quadrupole moment Q (Stone, IAEA, INDC(NDS)-0833, 2021). A site's number counts its element's sites in the structure's order.", "Spin–orbit coupling is left out, which can move the gradients at and beside Te. In our tests it moved some heavy elements' by next to nothing, and Bi's in Bi₂Se₃ by over half.", "The remaining notes are on the crystal's structure and ground state.", "The gap in r²SCAN+rVV10 is typically 20 to 30% too narrow, by our tests.", "With spin–orbit coupling a gap in r²SCAN+rVV10 is usually too narrow, so it needn't be nearer the real one than the gap without."], "caution": "Some of these results are doubtful; see the notes after them.", "values": {"sites": {"Zn": {"Vzz_1e21_V_per_m2": 0.57, "asymmetry": 0.81, "isotope": "67Zn", "quadrupole_coupling_size_MHz": 1.68, "highest_NQR_line_MHz": 0.459}, "Ga": {"Vzz_1e21_V_per_m2": -0.55, "asymmetry": 0.72, "isotope": "69Ga", "quadrupole_coupling_size_MHz": 2.28, "highest_NQR_line_MHz": 1.23}, "Al": {"Vzz_1e21_V_per_m2": -0.29, "asymmetry": 0.58, "Vzz_axis": "at 19° to its shortest bond (to Se)", "isotope": "27Al", "quadrupole_coupling_size_MHz": 1.02, "highest_NQR_line_MHz": 0.288}, "Te1": {"Vzz_1e21_V_per_m2": -28.1, "asymmetry": 0.54}, "Te2": {"Vzz_1e21_V_per_m2": -26.6, "asymmetry": 0.7}, "Te3": {"Vzz_1e21_V_per_m2": -26.7, "asymmetry": 0.71}, "Se": {"Vzz_1e21_V_per_m2": -17.9, "asymmetry": 0.62}}}, "structure": {"cell": {"a": 5.88, "b": 5.888, "c": 7.097, "alpha": 114.34, "beta": 113.47, "gamma": 90.9}, "sites": [["Zn", "1a", 0, 0, 0], ["Ga", "1a", 0.7545, 0.2795, 0.5137], ["Al", "1a", 0.5208, 0.5218, 0.9972], ["Te", "1a", 0.1401, 0.1224, 0.7361], ["Te", "1a", 0.3795, 0.8783, 0.2717], ["Te", "1a", 0.9107, 0.4169, 0.2707], ["Se", "1a", 0.6247, 0.6392, 0.7482]], "relaxed_in": "r²SCAN+rVV10", "starting_structure": "a calculated one from the Open Quantum Materials Database"}, "ground_state": {"method": "r²SCAN+rVV10", "program": "dft", "energy_above_hull_meV_per_atom": 27, "magnetic_order": "none"}, "notes_on_the_results": {"notes": ["By Löwdin's projections, Al's p orbital along the axis of Vzz holds 0.58 electrons, and the two across it 0.61 each on average. These counts move charge from anions to cations, so they compare only between sites with like neighbours, and to about 0.03 electron. In our tests an imbalance of under 0.2 electron followed the gradient poorly.", "Where the asymmetry is near 1, Vzz's sign and axis say little."]}, "run_times": {"this_property": ["r²SCAN+rVV10 single point with electric field gradients (7 atoms, 240 k-points): 15 s on 16 vCPUs (AMD EPYC).", "r²SCAN+rVV10 single point (7 atoms, 240 k-points): 51 s on 16 vCPUs (Intel Xeon).", "Together these used 18 vCPU-minutes."]}}